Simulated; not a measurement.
{"formula": "Ta2NiSi2", "space_group": "C2/m", "property": "orbital make-up of the electronic states", "method": {"name": "r²SCAN, with Löwdin's projections of the states", "program": "our DFT code", "known_error": "In our tests on 61 crystals, our DFT code and VASP agreed within 0.05 eV on a centre and 1 point on a share nine times in ten, but another choice of orbitals often changes a share by 10 to 60% of itself, and typically moves a centre by 0.1 eV, or by 0.3 for an early metal's d and 0.7 for a metal's p."}, "notes": ["Our DFT code projects the states on free atoms' orbitals, made orthogonal by Löwdin's method, and our own script averages over energy, so counts and shares are approximate.", "A shell's centre is the mean energy of the middle 80% of its filled states, over all its element's atoms, and its marks are the means around their 10% and 90% points. Its count includes its share of the bonds, so a formally empty shell has one too.", "Energies are from the Fermi level, and states are counted down to −12 eV, or −17 for Ta 5d and Si 3p. A shell may have gaps between its marks, so its centre is a mean and needn't be a level. Weight in a distant band can pull a mark far out, and the centre too.", "Densities of states are of both spins, and are converged to about 5%, except beside narrow peaks and in dips. Those at the Fermi level are averaged over about 0.1 eV, so beside a steep edge they take in its tail.", "The rest of the states lies in shells that aren't named, such as most elements' outer s, or in no orbital, as between the atoms. Most metals' empty p shells aren't projected on, so their neighbours' counts and shares take in part of that weight.", "These states are calculated without spin–orbit coupling, which would split Ta 5d."], "caution": "The crystal's structure or ground state is in some doubt; see the notes after the results.", "values": {"filled_shells": {"Ta 5d": {"electrons_per_atom": 4.2, "centre_eV": -3.1, "lower_mark_eV": -7.2, "upper_mark_eV": -0.8}, "Ni 3d": {"electrons_per_atom": 8.9, "centre_eV": -3.03, "lower_mark_eV": -4.8, "upper_mark_eV": -1.3}, "Si 3p": {"electrons_per_atom": 3.0, "centre_eV": -4.77, "lower_mark_eV": -8.2, "upper_mark_eV": -2.0}}, "states_at_the_fermi_level_per_eV_per_atom": 0.14, "mean_states_per_eV_per_atom_in_ranges_from_the_fermi_level": {"−1.5 to 0 eV": 0.47, "−0.3 to 0 eV": 0.18, "0 to 0.3 eV": 0.24, "0 to 1.5 eV": 0.42}, "shares_at_the_fermi_level_percent": {"Ta 5d": 67, "Ni 3d": 17, "Si 3p": 10, "the rest": 7}, "states_at_the_fermi_level_per_eV_per_atom_of_its_element": {"Ta 5d": 0.23, "Ni 3d": 0.11, "Si 3p": 0.033}}, "structure": {"cell": {"a": 9.475, "b": 3.684, "c": 9.066, "beta": 117.96}, "sites": [["Ta", "4i", 0.015, 0, 0.1779], ["Ta", "4i", 0.1937, 0, 0.6031], ["Ni", "4i", 0.2909, 0, 0.1537], ["Si", "4i", 0.3534, 0, 0.9372], ["Si", "4i", 0.4761, 0, 0.615]], "relaxed_in": "r²SCAN", "starting_structure": "a calculated one from the Open Quantum Materials Database"}, "ground_state": {"method": "r²SCAN", "program": "our DFT code", "energy_above_hull_meV_per_atom": 34, "magnetic_order": "none"}, "notes_on_the_results": {"notes": ["Within 1.5 eV of the Fermi level the density of states, per eV and atom and averaged over about 0.1 eV, is highest (0.66) at −1.00 eV. Within 1.5 eV of the Fermi level it is lowest (0.12) at −0.05 eV.", "The remaining notes are on the crystal's structure and ground state.", "The crystal lies 34 meV per atom above another structure of this formula, one from our own calculations in space group C2/c."]}, "run_times": {"this_property": ["Our DFT code, r²SCAN single point with density of states (10 atoms, 11×11×11 k-mesh, 20×20×20 k-mesh for the density of states): 93 s on 16 vCPUs (AMD EPYC)."]}}